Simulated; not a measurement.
{"formula": "Gd2Mo3O12", "space_group": "Pba2", "property": "electric field gradients and quadrupole couplings", "method": {"name": "r²SCAN", "program": "dft", "known_error": "In our tests on 74 crystals, none a known magnet or with a U, 83 quadrupole couplings lay typically 10% from the measured ones, but small ones can be far off, and in four salts with nearly degenerate d orbitals Fe's Mössbauer splittings were mostly 1.6 to 3 times too large."}, "notes": ["The gradients are for atoms at rest. Vzz is the tensor's principal value of largest size. A coupling is the size of eQVzz/h, for the isotope's tabulated quadrupole moment Q (Stone, IAEA, INDC(NDS)-0833, 2021). A site's number counts its element's sites in the structure's order.", "Spin–orbit coupling is left out, which can move the gradients at and beside Gd. In our tests it moved some heavy elements' by next to nothing, and Bi's in Bi₂Se₃ by over half.", "The gradient at Gd1 and Gd2 is less sure than the known error says: in our tests on three metals, Gd's was 0.4 to 1.6 times the measured one.", "The gradients are those of the magnetic state, whose order, uneven filling of the orbitals or slight distortion can give a site a gradient or an asymmetry that the structure's symmetry forbids. Where it makes a site's atoms differ, the largest is given. An NQR line leaves out the hyperfine field of that order, which would split it.", "The remaining notes are on the crystal's structure and ground state.", "A real form can lie above another if it is made at high pressure or temperature. DFT can also misrank two forms, as r²SCAN puts rutile above anatase, and hcp Co above bcc.", "In a wide-gap oxide of Ti, V, Nb, Ta, Mo or W, the gap in r²SCAN is typically 0 to 15% below the measured edge of absorption, by our tests.", "r²SCAN can choose the wrong magnetic order, or give one to a crystal that really has none."], "caution": "Some of these results are doubtful; see the notes after them.", "structure": {"cell": {"a": 10.443, "b": 10.404, "c": 10.712}, "sites": [["Gd", "4c", 0.0049, 0.1889, 0], ["Gd", "4c", 0.1886, 0.4924, 0.4744], ["Mo", "4c", 0.0123, 0.2056, 0.3808], ["Mo", "4c", 0.2069, 0.5031, 0.0944], ["Mo", "4c", 0.2426, 0.7419, 0.7376], ["O", "4c", 0.0058, 0.6288, 0.4261], ["O", "4c", 0.0108, 0.1924, 0.2178], ["O", "4c", 0.117, 0.384, 0.0178], ["O", "4c", 0.125, 0.8165, 0.8308], ["O", "4c", 0.1282, 0.9934, 0.0464], ["O", "4c", 0.1121, 0.8859, 0.4461], ["O", "4c", 0.1442, 0.1696, 0.8371], ["O", "4c", 0.1544, 0.6587, 0.057], ["O", "4c", 0.1644, 0.1568, 0.4323], ["O", "4c", 0.1709, 0.623, 0.6439], ["O", "4c", 0.1822, 0.3548, 0.6393], ["O", "4c", 0.1959, 0.4775, 0.2559]], "relaxed_in": "r²SCAN", "starting_structure": "a measured one from the Crystallography Open Database"}, "values": {"sites": {"Gd1": {"Vzz_1e21_V_per_m2": -12.3, "asymmetry": 0.27, "isotope": "155Gd", "quadrupole_coupling_size_MHz": 377, "highest_NQR_line_MHz": 191}, "Gd2": {"Vzz_1e21_V_per_m2": -11.6, "asymmetry": 0.07, "isotope": "155Gd", "quadrupole_coupling_size_MHz": 356, "highest_NQR_line_MHz": 178}, "Mo1": {"Vzz_1e21_V_per_m2": -3.21, "asymmetry": 0.99, "isotope": "95Mo", "quadrupole_coupling_size_MHz": 1.7, "highest_NQR_line_MHz": 0.452}, "Mo2": {"Vzz_1e21_V_per_m2": 2.43, "asymmetry": 0.44, "isotope": "95Mo", "quadrupole_coupling_size_MHz": 1.29, "highest_NQR_line_MHz": 0.375}, "Mo3": {"Vzz_1e21_V_per_m2": -2.57, "asymmetry": 0.05, "isotope": "95Mo", "quadrupole_coupling_size_MHz": 1.36, "highest_NQR_line_MHz": 0.409}, "O1": {"Vzz_1e21_V_per_m2": 3.01, "asymmetry": 0.96, "Vzz_axis": "towards a neighbouring Mo", "isotope": "17O", "quadrupole_coupling_size_MHz": 1.86, "highest_NQR_line_MHz": 0.496}, "O2": {"Vzz_1e21_V_per_m2": 2.32, "asymmetry": 0.37, "Vzz_axis": "along c (towards a neighbouring Mo)", "isotope": "17O", "quadrupole_coupling_size_MHz": 1.44, "highest_NQR_line_MHz": 0.42}, "O3": {"Vzz_1e21_V_per_m2": 2.26, "asymmetry": 0.48, "Vzz_axis": "towards a neighbouring Mo", "isotope": "17O", "quadrupole_coupling_size_MHz": 1.4, "highest_NQR_line_MHz": 0.403}, "O4": {"Vzz_1e21_V_per_m2": 2.51, "asymmetry": 0.3, "Vzz_axis": "towards a neighbouring Mo", "isotope": "17O", "quadrupole_coupling_size_MHz": 1.56, "highest_NQR_line_MHz": 0.459}, "O5": {"Vzz_1e21_V_per_m2": 3.07, "asymmetry": 0.92, "Vzz_axis": "towards a neighbouring Mo", "isotope": "17O", "quadrupole_coupling_size_MHz": 1.9, "highest_NQR_line_MHz": 0.509}, "O6": {"Vzz_1e21_V_per_m2": 2.35, "asymmetry": 0.4, "Vzz_axis": "towards a neighbouring Mo", "isotope": "17O", "quadrupole_coupling_size_MHz": 1.46, "highest_NQR_line_MHz": 0.425}, "O7": {"Vzz_1e21_V_per_m2": 2.53, "asymmetry": 0.18, "Vzz_axis": "towards a neighbouring Mo", "isotope": "17O", "quadrupole_coupling_size_MHz": 1.57, "highest_NQR_line_MHz": 0.468}, "O8": {"Vzz_1e21_V_per_m2": 2.29, "asymmetry": 0.8, "Vzz_axis": "towards a neighbouring Mo", "isotope": "17O", "quadrupole_coupling_size_MHz": 1.42, "highest_NQR_line_MHz": 0.388}, "O9": {"Vzz_1e21_V_per_m2": 2.33, "asymmetry": 0.87, "Vzz_axis": "towards a neighbouring Mo", "isotope": "17O", "quadrupole_coupling_size_MHz": 1.44, "highest_NQR_line_MHz": 0.389}, "O10": {"Vzz_1e21_V_per_m2": 2.52, "asymmetry": 0.28, "Vzz_axis": "towards a neighbouring Mo", "isotope": "17O", "quadrupole_coupling_size_MHz": 1.56, "highest_NQR_line_MHz": 0.461}, "O11": {"Vzz_1e21_V_per_m2": 2.57, "asymmetry": 0.31, "Vzz_axis": "towards a neighbouring Mo", "isotope": "17O", "quadrupole_coupling_size_MHz": 1.59, "highest_NQR_line_MHz": 0.468}, "O12": {"Vzz_1e21_V_per_m2": 2.31, "asymmetry": 0.34, "Vzz_axis": "towards a neighbouring Mo", "isotope": "17O", "quadrupole_coupling_size_MHz": 1.43, "highest_NQR_line_MHz": 0.42}}}, "ground_state": {"method": "r²SCAN", "program": "dft", "energy_above_hull_meV_per_atom": 9, "magnetic_order": "antiferromagnetic", "kind_of_order_is_decided_in_this_method": false}, "notes_on_the_results": {"notes": ["By Löwdin's projections, O1's p orbital along the axis of Vzz holds 1.55 electrons, and the two across it 1.66 each on average; O11's p orbital along the axis of Vzz holds 1.53 electrons, and the two across it 1.65 each on average; O5's p orbital along the axis of Vzz holds 1.55 electrons, and the two across it 1.66 each on average. These counts move charge from anions to cations, so they compare only between sites with like neighbours, and to about 0.03 electron. In our tests an imbalance of under 0.2 electron followed the gradient poorly.", "Where the asymmetry is near 1, Vzz's sign and axis say little.", "The remaining notes are on the crystal's structure and ground state.", "The crystal lies 9 meV per atom above another structure of this formula, a measured one (COD 4002087) in space group C2/c.", "The magnetic order is undecided, since the lowest states are too close to rank with confidence."]}, "run_times": {"this_property": ["r²SCAN single point with electric field gradients (68 atoms, 36 k-points, spin-polarised): 12 min on 16 vCPUs (AMD EPYC).", "r²SCAN single point (68 atoms, 36 k-points, spin-polarised): 15 min on 16 vCPUs (AMD EPYC).", "Together these used 7.3 vCPU-hours."]}}